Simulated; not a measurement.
{"formula": "Ta5Al4", "space_group": "P6_3/mcm", "property": "plasma frequency and Fermi velocity", "method": {"name": "r²SCAN", "program": "The DFT code and BoltzTraP2 26.3.1", "known_error": "In our tests on 28 metals, its plasma frequencies missed the measured ones by 13% in the median and were mostly too high, most of all in the magnets Fe and FeSn, at 1.7 and 2.6 times the measured."}, "notes": ["BoltzTraP2 interpolated the bands from 1008 irreducible k-points. The sums over the Fermi surface are at 300 K, without spin–orbit coupling. The plasma frequency is Drude's, unscreened. All electrons are taken to have one mean free path λ, which isn't calculated. Correlations that make electrons heavier are left out."], "structure": {"cell": {"a": 7.977, "c": 5.445}, "sites": [["Ta", "4d", "1/3", "2/3", 0], ["Ta", "6g", 0.2805, 0, 0.25], ["Al", "2b", 0, 0, 0], ["Al", "6g", 0.6143, 0, 0.25]], "relaxed_in": "r²SCAN", "starting_structure": "a calculated one from the Alexandria database"}, "values": {"plasma_frequency_eV": 2.77, "rms_fermi_velocity_1e5_m_per_s": 3.83, "resistivity_times_mean_free_path_1e-16_ohm_m2": 25.6, "lowest_plasma_frequency_eV": 2.55, "highest_plasma_frequency_eV": 3.17, "resistivity_times_mean_free_path_along_best_axis_1e-16_ohm_m2": 21.1, "resistivity_times_mean_free_path_along_worst_axis_1e-16_ohm_m2": 28.7}, "ground_state": {"method": "r²SCAN", "program": "dft", "energy_above_hull_meV_per_atom": 78, "magnetic_order": "none"}, "notes_on_the_results": {"notes": ["The plasma frequency is 2.55 eV in the ab plane and 3.17 along c, with a root mean square of 2.77. On their own k-mesh, these sums have 0.34 states per eV and atom at the Fermi level.", "The resistivity times λ is 28.7 × 10⁻¹⁶ Ω m² in the ab plane and 21.1 along c, with a harmonic mean of 25.6."]}, "run_times": {"this_property": ["r²SCAN single point with band energies, 9 runs (18 atoms, 175 k-points): from 7 s (bands at 35 k-points) to 29 s (bands at 1,008 k-points) on 16 vCPUs, summing to 2.7 min.", "BoltzTraP2, band interpolation and Boltzmann transport, 5 runs (18 atoms): from 3 s (7 bands, 35 irreducible k-points) to 13 s (8 bands, 1,008 irreducible k-points) on 4 vCPUs (AMD EPYC), summing to 30 s.", "Together these used 45 vCPU-minutes."]}}